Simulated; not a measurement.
{"formula": "La3Mg3Ir2Pt", "space_group": "P-62m", "property": "electric field gradients and quadrupole couplings", "method": {"name": "r²SCAN", "program": "dft", "known_error": "These runs use's own PAW data, which differ from the ground state's."}, "notes": ["The gradients are for atoms at rest. Vzz is the tensor's principal value of largest size. A coupling is the size of eQVzz/h, for the isotope's tabulated quadrupole moment Q (Stone, IAEA, INDC(NDS)-0833, 2021).", "Spin–orbit coupling is left out, which can move the gradients at and beside Ir and Pt. In our tests it moved some heavy elements' by next to nothing, and Bi's in Bi₂Se₃ by over half.", "We haven't compared a gradient at Pt with measurement, so the known error doesn't cover it."], "caution": "Some of these results are doubtful; see the notes after them.", "structure": {"cell": {"a": 7.559, "c": 4.133}, "sites": [["La", "3f", 0.4215, 0, 0], ["Mg", "3g", 0.7632, 0, 0.5], ["Ir", "2d", "1/3", "2/3", 0.5], ["Pt", "1a", 0, 0, 0]], "relaxed_in": "r²SCAN", "starting_structure": "a calculated one from the Open Quantum Materials Database"}, "values": {"sites": {"La": {"Vzz_1e21_V_per_m2": -1.59, "asymmetry": 0.01, "isotope": "139La", "quadrupole_coupling_size_MHz": 7.9, "highest_NQR_line_MHz": 1.69}, "Mg": {"Vzz_1e21_V_per_m2": 0.75, "asymmetry": 0.63, "isotope": "25Mg", "quadrupole_coupling_size_MHz": 3.59, "highest_NQR_line_MHz": 1.01}, "Ir": {"Vzz_1e21_V_per_m2": 16.4, "asymmetry": 0.0, "Vzz_axis": "along c", "isotope": "191Ir", "quadrupole_coupling_size_MHz": 324, "highest_NQR_line_MHz": 162}, "Pt": {"Vzz_1e21_V_per_m2": 8.22, "asymmetry": 0.0}}}, "ground_state": {"method": "r²SCAN", "program": "dft", "energy_above_hull_meV_per_atom": 0, "magnetic_order": "none"}, "notes_on_the_results": {"notes": ["By Löwdin's projections in the DFT code, Ir's d orbitals hold 8.29 electrons, and dxy + dx²−y² − (dxz + dyz)/2 − dz² is +0.01, with z along the axis of Vzz. These counts move charge from anions to cations, so they compare only between sites with like neighbours, and to about 0.03 electron. A positive imbalance makes Vzz more positive, but uneven p orbitals, which aren't counted, often outweigh it.", "The gradient at Pt is what is left of large parts that cancel.", "The gradient at Ir is less sure than the known error says.", "At La, Mg and Pt, a coarser mesh of k-points may change the gradient by up to a quarter, or by 0.04 × 10²¹ V/m² where it is small."]}, "run_times": {"this_property": ["r²SCAN single point with electric field gradients (9 atoms, 2,420 k-points): 93 s on 4 vCPUs (Intel Xeon).", "r²SCAN single point with electric field gradients on a coarser k-mesh as a check (9 atoms, 1,215 k-points): 47 s on 4 vCPUs (Intel Xeon).", "r²SCAN single point (9 atoms, 588 k-points): 36 s on 4 vCPUs (AMD EPYC).", "Together these used 12 vCPU-minutes."]}}